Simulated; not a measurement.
{"defect": "interstitial H", "place": "5.3 Å into the amorphous HfO₂ from interface 1, monolayer WSe₂ under amorphous HfO₂", "stack": "amorphous HfO₂ on monolayer WSe₂", "series": ["interstitial H in a stack of amorphous HfO₂ on monolayer WSe₂, by its depth at interface 2, monolayer WSe₂ over amorphous HfO₂"], "model": "The clean cell has 210 atoms and is 13.2 × 11.4 Å in the plane. It repeats 6 Å of monolayer WSe₂ and 14 Å of amorphous HfO₂, with no vacuum. The periodic stack alternates unstrained monolayer WSe₂ with amorphous HfO₂, whose outermost O atoms are 12 Å apart, across van der Waals gaps. Two Se atoms have weak bonds, of 3.2 and 3.3 Å, to exposed Hf. The oxide's faces have 2.7 hydroxyl groups per nm². The oxide was melted and quenched alone, between flat walls, on the learned potential NEP89, and then annealed on the learned potential PET-MAD, while a restraint kept the film from polarising along the normal. This one was chosen from 8 that r²SCAN+rVV10 relaxed, by their energies, gaps, built-in fields and odd coordinations. r²SCAN+rVV10 aged it by keeping whichever of 126 local disturbances lowered it, and relaxed its atoms and its period. It is one model of many possible local structures.", "method": "Plane-wave PAW DFT in our DFT code, with waves that fade out about a cutoff of 510 eV and end at 561, the one k-point (¼, ¼, ¼) and 0.01 eV of Gaussian smearing. The meta-GGA r²SCAN and the screened hybrid HSE06 each relaxed all the atoms, at a fixed lattice. In this stack r²SCAN has rVV10 and HSE06 has D3(BJ), and the others have no dispersion. In the model that corrects for periodic images, the sheet has its bulk crystal's permittivities over one layer's spacing, and a further 0.6 Å of vacuum, with smoothed edges, parts it from the insulator on each side. That width was fitted to the far atoms' potentials in 58 charged states of such stacks with glasses, and in five with h-BN. The learned potential PET-MAD, which knows no charge, relaxed 70 starts near this site and proposed 26 forms. Rough neutral single points, and then the relaxed states' orbitals, suggested which charges could be stable with the Fermi level between about -1.6 and 3.2 eV on HSE06's scale below. No charge past ±4 was tried, nor past ±2 in a cell that differs from the clean one only by an O atom or an added H. r²SCAN relaxed the likeliest forms, and some that were built by rule, with the charge +1, 0 or −1. In each charge that it held, it also relaxed any new form among the lowest two that another learned potential found from those forms and 32 or more distortions. That search had two rounds, whose starts and forms are counted together, repeats included. The second had more and other distortions, and handed up to twice as many forms to r²SCAN. HSE06 relaxed the lowest of them and further starts, with the charge +1, 0 or −1. Each charge's lowest state was then solved again, in every functional, with a free spin and a search for lower electronic states. A charge counts only if it stays at the defect. Its periodic images are removed by this study's own solution of Komsa and Pasquarello's model, with a Gaussian charge and a fitted dipole between layers of calculated permittivity, lined up at the far atoms. As a check, HSE06 relaxed each state again in a cell of twice the area, without that search. A layer's band edges are calculated apart, in the same functional on a k-mesh, and lined up by the potential at its inner atoms. They are the bulk material's, and lack a thin layer's confinement, though a monolayer's are those of the lone sheet. A crystal's have r²SCAN's shift from spin–orbit coupling, which nothing else has, and a glass's lie in the tails of its bands. No energy has vibrations or temperature.", "known_errors": "Against 10 measured levels of dangling bonds at Si and SiC under SiO₂, HSE06 was 0.58 eV off on average (28% of the gap). That failed our check, as it did no better between like cases than predicting no change. On Si its +1/0 levels were on average 0.31 eV too low (28%), and its 0/−1 levels 0.13 eV too high (12%). On SiC those of a C adatom over a second-layer C, which may not be the measured centre, were 2.01 eV too high (62%). Against 46 measured levels of main-group defects in bulk crystals, placed in the middle of such stacks' channels, HSE06 gave a value for 43, and was 0.13 eV off on average (7% of the gap). That missed our marks, but beat predicting no change between like cases. Against 24 measured levels of transition metals placed likewise, HSE06 was 0.18 eV off on average (13% of the gap). That passed our check. Against 9 measured levels in insulators, which are less surely assigned, HSE06 gave a value for 7, and was 0.54 eV off on average (8% of the insulator's calculated gap), mostly too low. That missed our marks, but beat predicting no change between like cases. Against 36 measured valence offsets at insulators, HSE06 was 0.73 eV off on average (36% of their size), mostly too low. That missed our marks, but beat predicting no change between like cases. HSE06's isotropic hyperfine couplings were a median of 22% from 9 measured ones. That missed our marks, but beat predicting no change between like cases. A 4×4 k-mesh moved r²SCAN's formation energies of seven defects by up to 0.03 eV (about 1%) in a stack on Si that is 12 Å wide, and a Si vacancy's by 0.18 eV (about 5%) in one of 11 Å. The search for forms had one round unless the method says two, and it can miss a lower one, above all in a glass. After one round, a harder search put some charge over 0.1 eV lower in r²SCAN in 18 of 70 random defects, by 0.55 eV on average (19% of those formation energies) and up to 1.3. After two, a third round did so in 8 of 50 others, by 0.47 eV on average (23% of those formation energies) and up to 1.0. A state with fewer than two unpaired electrons had our DFT code's light search for lower electronic states, and its standard one lowered none of 180 such states. In 139 defects, VASP's r²SCAN levels on the same structures differed by 0.02 eV on average (0.8% of the first layer's HSE06 gap).", "notes": ["The defect may have further levels in its own layer's wider gap, since a charge whose orbital lies in the bands of monolayer WSe₂ can't be kept on it here.", "In charge +1 it lies 6.4 Å into the amorphous HfO₂ from interface 1, monolayer WSe₂ under amorphous HfO₂.", "At a level outside the gap of monolayer WSe₂, one of the two charges would in time give its carrier to those bands. It stays at the defect here, since this thin cell's gap is wider or its own atoms hold it.", "In the cell of twice the area, the stack rearranged far from the defect in charge −1, so that gives no check."], "conventions": "Edges, levels and orbitals count from each functional's own valence edge of monolayer WSe₂, where that layer comes nearest to the defect. A formation energy has the Fermi level there, and exchanges atoms with H₂ molecules. Atoms keep their numbers in the clean stack. The near atoms' places count from the defect's centre, with z across the layers. Each is at its periodic image nearest that, so a bond may cross the cell's edge. An IAO charge is an atom's charge in our DFT code's intrinsic atomic orbitals. A distortion leaves out any shift of the whole sheet against the film.", "band_edges_eV": {"HSE06": {"monolayer WSe₂": {"valence": 0.0, "conduction": 1.75}, "amorphous HfO₂": {"valence": -2.34, "conduction": 3.21}}, "HISS": {"monolayer WSe₂": {"valence": 0.0, "conduction": 1.82}, "amorphous HfO₂": {"valence": -2.87, "conduction": 3.48}}, "TASK": {"monolayer WSe₂": {"valence": 0.0, "conduction": 1.49}, "amorphous HfO₂": {"valence": -1.86, "conduction": 3.46}}, "r²SCAN": {"monolayer WSe₂": {"valence": 0.0, "conduction": 1.41}, "amorphous HfO₂": {"valence": -1.8, "conduction": 2.61}}}, "lowest held charges as the Fermi level rises through the gap of monolayer WSe₂": {"HSE06": ["+1", "−1"], "HISS": ["+1", "−1"], "TASK": ["+1", "−1"], "r²SCAN": ["+1", "−1"]}, "charge_transition_levels": [{"charges": "+1/0", "eV": {"HSE06": 3.27, "HISS": 3.42, "TASK": 3.18, "r²SCAN": 2.8}, "against monolayer WSe₂": {"over the conduction edge": ["HSE06", "HISS", "TASK", "r²SCAN"]}, "in_HSE06": {"both_charges_can_be_the_lowest": false, "note": "The two charges differ in their bonds, so the distortion and any relaxation energy include that rebonding, which may have a barrier.", "from the edges of monolayer WSe₂, eV": {"over_valence": 3.27, "under_conduction": -1.52}, "from the edges of amorphous HfO₂, eV": {"over_valence": 5.61, "under_conduction": -0.06}, "eV in a cell of twice the area": 3.25}}, {"charges": "+1/−1", "eV": {"HSE06": 1.51, "HISS": 1.63, "TASK": 1.32, "r²SCAN": 1.27}, "against monolayer WSe₂": {"in the gap": ["HSE06", "HISS", "TASK", "r²SCAN"]}, "in_HSE06": {"both_charges_can_be_the_lowest": true, "note": "The two charges differ in their bonds, so the distortion and any relaxation energy include that rebonding, which may have a barrier.", "from the edges of monolayer WSe₂, eV": {"over_valence": 1.51, "under_conduction": 0.24}, "from the edges of amorphous HfO₂, eV": {"over_valence": 3.85, "under_conduction": 1.7}}}, {"charges": "0/−1", "eV": {"HSE06": -0.25, "HISS": -0.15, "TASK": -0.54, "r²SCAN": -0.26}, "against monolayer WSe₂": {"under the valence edge": ["HSE06", "HISS", "TASK", "r²SCAN"]}, "in_HSE06": {"both_charges_can_be_the_lowest": false, "note": "The two charges differ in their bonds, so the distortion and any relaxation energy include that rebonding, which may have a barrier.", "from the edges of monolayer WSe₂, eV": {"over_valence": -0.25, "under_conduction": 2.0}, "from the edges of amorphous HfO₂, eV": {"over_valence": 2.09, "under_conduction": 3.46}, "at the fixed atoms of charge 0": {"vertical_level_eV": 1.94, "relaxation_energy_eV": 2.19}}}], "U = E(q+1) + E(q−1) − 2E(q), in eV, by q": {"0": {"HSE06": -3.52, "HISS": -3.57, "TASK": -3.72, "r²SCAN": -3.06}}, "charge_states": [{"charge": "+1", "formation_energy_eV": {"HSE06": -0.75, "HISS": -0.71, "r²SCAN": -0.38}, "in_HSE06": {"net_spin_moment_mu_B": 0, "atoms": [{"atom": "H211", "bonds_angstrom": {"O151": 0.983}, "iao_charge": 0.37}, {"atom": "Hf58", "bonds_angstrom": {"O136": 1.946, "O145": 2.007, "O176": 2.026, "O152": 2.097, "O157": 2.101, "O101": 2.676}, "iao_charge": 1.52, "iao_charge_in_the_clean_stack": 1.53}, {"atom": "O151", "bonds_angstrom": {"H211": 0.983, "Hf96": 2.099, "Hf98": 2.243}, "bond_angles_degrees": [99.5, 110.7, 149.6], "iao_charge": -0.8, "iao_charge_in_the_clean_stack": -0.78}, {"atom": "Hf65", "bonds_angstrom": {"O190": 1.915, "O144": 2.035, "O125": 2.044, "O187": 2.09, "O177": 2.128, "O183": 2.636}, "iao_charge": 1.55, "iao_charge_in_the_clean_stack": 1.55}, {"atom": "O178", "bonds_angstrom": {"Hf95": 2.132, "Hf62": 2.172, "Hf67": 2.199}, "bond_angles_degrees": [91.3, 100.0, 166.2], "iao_charge": -0.82, "iao_charge_in_the_clean_stack": -0.86}, {"atom": "Hf70", "bonds_angstrom": {"O130": 2.017, "O118": 2.019, "O147": 2.111, "O156": 2.114, "O153": 2.123, "O155": 2.215}, "iao_charge": 1.57, "iao_charge_in_the_clean_stack": 1.57}, {"atom": "O145", "bonds_angstrom": {"Hf58": 2.007, "Hf98": 2.026, "Hf52": 2.159}, "bond_angles_degrees": [109.2, 118.8, 131.9], "iao_charge": -0.73, "iao_charge_in_the_clean_stack": -0.76}], "new_bonds_angstrom": {"O151–H211": 0.98}, "broken_bonds_angstrom": {"Hf58–O151": 3.1, "Hf65–O178": 3.03, "Hf70–O145": 3.35}, "largest_move_of_a_host_atom_angstrom": {"within 5 Å": 0.8, "beyond": 0.31}, "included_correction_for_periodic_images_eV": 0.04, "near_atoms_angstrom": {"O142": [1.29, -1.3, 0.94], "O157": [-1.66, -1.15, -0.63], "O151": [-0.54, 2.09, 0.7], "O161": [1.34, 1.11, -1.46], "H211": [0.36, 2.0, 1.1], "O179": [-1.39, -0.28, 1.93], "Hf87": [0.0, -0.5, -2.36], "Hf75": [0.57, -0.19, 2.48], "O176": [-1.2, 1.2, -1.92], "O110": [1.8, -1.2, -1.49], "O133": [1.81, 1.16, 1.56], "Hf53": [2.71, 0.1, 0.03], "Hf58": [-2.79, 0.61, -0.82], "Hf96": [-0.01, 2.72, -1.23], "Hf72": [1.2, -2.87, -0.42], "O197": [-0.11, -2.71, -2.04], "Hf84": [-2.37, -2.04, 1.36], "Hf98": [-2.12, 1.65, 2.23], "O145": [-3.21, 2.01, 0.56], "O152": [-3.75, -0.61, 0.59], "O136": [-4.25, 0.34, -2.08], "O101": [-3.56, 3.01, -1.71], "O153": [-3.81, 1.27, 3.22], "Hf52": [-4.69, 3.51, 0.1], "O183": [1.95, -3.72, 4.31], "O177": [-0.46, -3.37, 5.28], "O156": [-6.0, 1.98, 0.59], "O155": [-4.73, 3.69, 2.25], "Hf70": [-5.8, 1.8, 2.69], "Hf62": [3.57, -4.63, 3.33], "O118": [-6.36, -0.09, 2.26], "O144": [0.25, -5.67, 4.23], "O130": [5.85, 3.09, 2.71], "Hf67": [2.41, 3.62, 6.06], "O147": [-5.81, 1.45, 4.77], "O178": [3.12, 5.34, 4.88], "O187": [1.58, -3.4, 6.97], "Hf65": [0.57, -5.03, 6.14], "O190": [1.34, 4.93, 7.08], "O125": [-1.22, -5.59, 6.94], "Hf95": [4.92, 5.44, 6.02]}}, "change of HSE06's formation energy in a cell of twice the area, eV": 0.0, "higher_forms_without_the_electronic_search": {"r²SCAN": [{"eV_higher": 0.32, "net_spin_moment_mu_B": 0, "new_bonds_angstrom": {"O157–H211": 0.99}, "broken_bonds_angstrom": {"Hf54–O148": 3.18, "Hf65–O178": 3.03}}, {"eV_higher": 0.78, "net_spin_moment_mu_B": 0, "new_bonds_angstrom": {"O179–H211": 1.01}}]}}, {"charge": "0", "formation_energy_eV": {"HSE06": 2.53, "HISS": 2.71, "r²SCAN": 2.42}, "in_HSE06": {"net_spin_moment_mu_B": 1, "atoms": [{"atom": "H211", "bonds_angstrom": {"Hf87": 2.458}, "iao_charge": 0.01}], "new_bonds_angstrom": {"Hf87–H211": 2.46}, "largest_move_of_a_host_atom_angstrom": {"within 5 Å": 0.18, "beyond": 0.07}, "hirshfeld_spins": {"H211": 0.47, "O142": 0.08}, "hyperfine_couplings_MHz": [{"atom": "H211", "isotope": "H-1", "isotropic": 1269.9, "principal_values": [1263.6, 1266.6, 1279.5]}, {"atom": "O157", "isotope": "O-17", "isotropic": -43.8, "principal_values": [-62.7, -34.4, -34.3]}, {"atom": "O142", "isotope": "O-17", "isotropic": -23.4, "principal_values": [-51.0, -9.8, -9.5]}, {"atom": "O161", "isotope": "O-17", "isotropic": -25.7, "principal_values": [-45.2, -16.0, -15.8]}], "localised_orbitals": [{"eV": -1.63, "spin": "up", "filling": 1.0, "share_on_the_near_atoms": 0.68, "largest_shares": {"H211": 0.31, "O142": 0.09, "O157": 0.08, "O151": 0.07}}, {"eV": 1.8, "spin": "down", "filling": 0.0, "share_on_the_near_atoms": 0.9, "largest_shares": {"H211": 0.5}}], "included_correction_for_periodic_images_eV": 0.0, "near_atoms_angstrom": {"H211": [0.0, 0.0, 0.0], "O157": [-1.71, -1.11, -0.68], "O151": [-1.2, 1.85, 0.33], "O142": [1.35, -1.42, 1.09], "O161": [1.35, 1.14, -1.5], "Hf87": [-0.07, -0.53, -2.4], "O179": [-1.44, -0.3, 2.0], "O110": [1.7, -1.21, -1.4], "Hf75": [0.52, -0.18, 2.5], "O133": [1.75, 1.14, 1.56], "Hf53": [2.62, 0.07, 0.05], "O176": [-1.23, 1.18, -2.14], "Hf96": [-0.08, 2.64, -1.19], "Hf58": [-2.74, 0.8, -0.74], "Hf72": [1.15, -2.9, -0.38], "Hf84": [-2.4, -2.02, 1.35], "O197": [-0.14, -2.75, -2.01]}}, "change of HSE06's formation energy in a cell of twice the area, eV": -0.02}, {"charge": "−1", "formation_energy_eV": {"HSE06": 2.28, "HISS": 2.56, "r²SCAN": 2.16}, "in_HSE06": {"net_spin_moment_mu_B": 0, "atoms": [{"atom": "H211", "bonds_angstrom": {"Hf73": 1.965, "Hf71": 1.996, "Hf72": 2.041}, "bond_angles_degrees": [107.8, 116.7, 125.1], "iao_charge": -0.23}, {"atom": "Hf54", "bonds_angstrom": {"O114": 1.986, "O177": 2.071, "O191": 2.082, "O127": 2.083, "O164": 2.107, "O102": 2.256}, "iao_charge": 1.51, "iao_charge_in_the_clean_stack": 1.52}, {"atom": "O148", "bonds_angstrom": {"Hf75": 2.002, "Hf66": 2.089, "Hf92": 2.09}, "bond_angles_degrees": [100.6, 114.1, 142.7], "iao_charge": -0.75, "iao_charge_in_the_clean_stack": -0.78}, {"atom": "Hf65", "bonds_angstrom": {"O190": 1.904, "O144": 2.027, "O125": 2.062, "O187": 2.092, "O177": 2.223, "O183": 2.348}, "iao_charge": 1.53, "iao_charge_in_the_clean_stack": 1.55}, {"atom": "O178", "bonds_angstrom": {"Hf95": 2.105, "Hf62": 2.144, "Hf67": 2.147}, "bond_angles_degrees": [93.5, 99.6, 166.8], "iao_charge": -0.8, "iao_charge_in_the_clean_stack": -0.86}, {"atom": "Hf72", "bonds_angstrom": {"O189": 2.011, "H211": 2.041, "O110": 2.044, "O142": 2.063, "O197": 2.066, "O182": 2.279}, "iao_charge": 1.52, "iao_charge_in_the_clean_stack": 1.58}, {"atom": "O192", "bonds_angstrom": {"Hf66": 2.028, "Hf84": 2.083, "Hf71": 2.146}, "bond_angles_degrees": [103.2, 109.9, 136.3], "iao_charge": -0.77, "iao_charge_in_the_clean_stack": -0.83}], "new_bonds_angstrom": {"Hf71–H211": 2.0, "Hf72–H211": 2.04, "Hf73–H211": 1.96}, "broken_bonds_angstrom": {"Hf54–O148": 3.44, "Hf65–O178": 3.18, "Hf72–O192": 3.19}, "largest_move_of_a_host_atom_angstrom": {"within 5 Å": 0.75, "beyond": 0.52}, "localised_orbitals": [{"eV": -1.66, "spin": "both", "filling": 1.0, "share_on_the_near_atoms": 0.63, "largest_shares": {"H211": 0.23, "O192": 0.11, "O197": 0.07, "O182": 0.04}}], "included_correction_for_periodic_images_eV": 0.04, "near_atoms_angstrom": {"O142": [1.15, -1.31, 0.63], "O157": [-1.61, -1.0, -0.77], "O151": [-1.14, 1.78, 0.36], "O161": [1.28, 1.1, -1.49], "Hf75": [0.6, -0.28, 2.37], "O179": [-1.37, -0.35, 2.07], "O133": [1.76, 1.09, 1.48], "Hf87": [-0.11, -0.4, -2.6], "Hf53": [2.65, 0.08, -0.08], "O176": [-1.25, 1.3, -2.2], "O110": [1.89, -1.13, -1.81], "Hf96": [-0.06, 2.66, -1.15], "Hf58": [-2.69, 0.81, -0.75], "Hf72": [1.17, -2.77, -0.82], "H211": [-0.79, -3.24, -0.5], "Hf84": [-2.43, -2.03, 1.47], "O197": [-0.06, -2.58, -2.47], "O192": [-0.84, -3.36, 1.59], "Hf73": [-2.07, -2.69, -1.88], "O148": [0.87, -2.07, 3.23], "O189": [3.08, -3.39, -0.96], "O127": [-2.52, -2.38, 3.47], "O182": [0.6, -4.96, -0.56], "Hf66": [0.36, -4.08, 3.05], "Hf71": [-1.44, -4.96, 0.28], "O191": [-1.94, 0.32, 5.2], "Hf92": [1.4, -1.97, 5.25], "Hf54": [-1.83, -1.76, 5.33], "O177": [-0.45, -3.28, 5.07], "O164": [-0.07, -0.91, 6.13], "O183": [2.01, -3.89, 4.58], "O102": [-4.03, -1.37, 5.06], "Hf62": [3.61, -4.64, 3.43], "O144": [0.23, 5.71, 4.29], "Hf67": [2.41, 3.63, 6.02], "O178": [3.22, 5.24, 4.85], "O114": [-2.72, -2.52, 6.93], "O187": [1.38, -3.25, 7.05], "Hf65": [0.58, -4.94, 6.12], "O190": [1.39, 5.02, 7.03], "O125": [-1.23, -5.53, 6.91], "Hf95": [4.94, 5.42, 6.05]}}, "higher_forms_without_the_electronic_search": {"HSE06": [{"eV_higher": 0.08, "net_spin_moment_mu_B": 0, "new_bonds_angstrom": {"Hf53–H211": 1.99, "Hf89–O161": 2.42, "Hf91–O163": 2.29, "Hf96–H211": 2.03}, "broken_bonds_angstrom": {"Hf51–O122": 3.17, "Hf62–O178": 3.12, "Hf80–O163": 2.85, "Hf87–O161": 3.41, "Hf91–O140": 3.02}}], "r²SCAN": [{"eV_higher": 0.1, "net_spin_moment_mu_B": 0, "new_bonds_angstrom": {"Hf53–H211": 2.0, "Hf72–O199": 2.56, "Hf75–H211": 2.0, "Hf91–O163": 2.39}, "broken_bonds_angstrom": {"Hf55–O110": 2.95, "Hf62–O178": 3.0, "Hf65–O183": 2.85}}, {"eV_higher": 0.25, "net_spin_moment_mu_B": 0, "new_bonds_angstrom": {"Hf72–H211": 1.97, "Hf87–H211": 1.93}}, {"eV_higher": 0.63, "net_spin_moment_mu_B": 0, "new_bonds_angstrom": {"Hf75–H211": 1.85, "Hf98–H211": 1.96}}, {"eV_higher": 0.66, "net_spin_moment_mu_B": 0, "new_bonds_angstrom": {"Hf54–O179": 2.66, "Hf75–H211": 1.91, "Hf84–H211": 1.93}}]}}], "agreement_of_the_functionals": {"formation_energies_of_one_sign": "3 of 3"}, "run_times": ["r²SCAN relaxation in our DFT code, 25 runs (210 to 211 atoms): 117 to 1,973 s each on 16 vCPUs (AMD EPYC, AMD EPYC 9755, Intel Xeon, Intel Xeon 6975P-C).", "search of the defect's forms with the learned potential PET-MAD, 2 runs (211 atoms): 241 to 342 s each on 16 vCPUs (AMD EPYC).", "r²SCAN single point with a search for lower states in our DFT code, 4 runs (210 to 211 atoms): 213 to 1,013 s each on 32 vCPUs (AMD EPYC, AMD EPYC 9755, Intel Xeon).", "r²SCAN rough single points on the proposed forms in our DFT code, 5 runs (211 atoms): 121 to 481 s each on 16 vCPUs (Intel Xeon, Intel Xeon 6975P-C, Intel Xeon Platinum 8259CL, Intel Xeon Platinum 8488C).", "relaxations with a learned potential, and not DFT, 6 runs (211 atoms): 8 to 16 s each on one shared H100.", "HSE06 relaxation in our DFT code, 2 runs (210 to 420 atoms): 37 to 58 s each on one H200.", "HSE06 single point with a search for lower states in our DFT code (210 atoms): 66 s on one H200.", "HSE06 relaxation in our DFT code, 4 runs (211 atoms): 468 to 1,737 s each on 32 vCPUs (AMD EPYC, Intel Xeon).", "HSE06 single point with a search for lower states in our DFT code, 3 runs (211 atoms): 2,539 to 3,563 s each on 32 vCPUs (Intel Xeon).", "HISS single point with a search for lower states in our DFT code, 3 runs (211 atoms): 1,490 to 3,034 s each on 32 vCPUs (AMD EPYC, AMD EPYC 9755).", "HISS single point with a search for lower states in our DFT code (210 atoms): 122 s on one H200.", "TASK single point with a search for lower states in our DFT code, 4 runs (210 to 211 atoms): 364 to 788 s each on 32 vCPUs (AMD EPYC, AMD EPYC 9755, Intel Xeon).", "HSE06 single point with a search for lower states in our DFT code, which needed a larger machine: 5,497 s on 32 vCPUs (AMD EPYC).", "HSE06 single point with a search for lower states in our DFT code (211 atoms): 2,673 s on 60 vCPUs (AMD EPYC).", "HSE06 relaxation in our DFT code, 3 runs (421 atoms): 1,917 to 5,475 s each on 60 vCPUs (AMD EPYC, Intel Xeon).", "HSE06 relaxation in our DFT code (421 atoms): 207 s on one H100."]}